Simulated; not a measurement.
{"reaction": "Zn(NHMe)2 → ZnH(NHMe) + HN=CH2", "what": "β-Hydride elimination from NHMe in bis(methylamido)zinc, in the gas", "ligands": {"NHMe": "methylamido"}, "about": "Each species is calculated as one uncharged molecule in vacuum, in its lowest form found, whatever its form in a real solid, liquid or vapour. Molecules are chosen to fill series, and some have never been made.", "series": ["β-Hydride elimination from NHMe in M(NHMe)2, in the gas", "β-Hydride elimination from X in ZnX2, in the gas", "β-Hydride elimination from NHMe in Zn(NHMe)Z, in the gas"], "method": {"program": "The DFT code, in Gaussian basis sets, with all electrons and scalar relativity (X2C).", "structures": "Shapes, conformers and spins were searched with the learned potential OrbMol-v2. The lowest few of each spin were then relaxed in PBE0-D3(BJ), which also gave the harmonic vibrations. That used x2c-TZVPPall on C and H, and the energies' basis on other atoms.", "energies": "Single points on those structures, each with a search for lower electronic states, in x2c-TZVPPall (quadruple zeta from K on) with added diffuse functions, and with no counterpoise correction. Open shells are unrestricted, and so is a singlet where that lowers it. Each species has the spin that is lowest in ωB97M-V, which is the main method. ωB97M(2) is a double hybrid.", "CCSD(T)": "On restricted Hartree–Fock orbitals, in x2c-TZVPPall, plus MP2's change on going to x2c-QZVPPall with added diffuse functions. Hf to Hg instead have cc-pwCVTZ-PP and cc-pwCVQZ-PP, with core potentials. The valence is correlated, with any shells just under it, and the rest is frozen. It isn't extrapolated to a complete basis.", "thermal_terms": "An ideal gas at 1 bar, of rigid rotors with PBE0-D3(BJ)'s unscaled harmonic vibrations. The entropy of modes under about 100 cm⁻¹ is damped by Grimme's formula. Only one conformer counts, so entropies and free energies of floppy molecules are rough. All the methods share these terms, and the spin–orbit shift.", "charges_and_bond_orders": "Intrinsic charges and spin populations come from the DFT code's own form of intrinsic atomic orbitals, and bond orders are Wiberg–Mayer indices in similar orbitals.", "spin_orbit_coupling": "Only degenerate radicals' first-order lowering is counted, from their PBE0 orbitals, or for a free atom from the DFT code's built-in PBE atom."}, "check_against_measurements": "This kind of step is unchecked, as the check had no such case. On 16 measured enthalpies of reductive elimination (of H2, CH4, SiH4 or a halogen, mostly from groups 13 and 14), ωB97M-V is off by a mean of 11 kJ/mol (3.7%), and passes the marks that were set beforehand.", "check_of_the_search": "Of 139 random reactions that were searched again, with 2.5 times the effort and other random starts, 0 of 263 species and 2 of 32 saddles came out over 4 kJ/mol lower. The largest fall in a barrier was 41 kJ/mol (13%). The reaction enthalpies moved by a mean of 0.1 kJ/mol (0.04%). That leaves out 1 whose repeat hadn't ended.", "products_less_reactants": {"enthalpy_at_298_K_kJ_per_mol": {"ωB97M-V": 105.4, "PBE0-D3(BJ)": 119.8, "r²SCAN-D4": 114.0, "ωB97M(2)": 110.7, "CCSD(T)": 111.9}, "agreement": "The 5 values agree on its sign. They span 14 kJ/mol, or 14% of ωB97M-V's.", "its_parts_kJ_per_mol": {"ωB97M-V electronic energy": 123.0, "spin–orbit shift": 0.0, "PBE0-D3(BJ) zero-point energy": -18.8, "heating to 298 K": 1.1}, "PBE0-D3(BJ)_entropy_at_298_K_J_per_mol_K": 153, "ωB97M-V_Gibbs_energy_at_1_bar_kJ_per_mol": {"298 K": 60, "500 K": 27, "700 K": -5}, "D3(BJ)_dispersion's_part_of_PBE0's_value_kJ_per_mol": 5.3}, "barrier": {"path": "One step, in the reactant's spin, in which a hydrogen moves from the ligand's β carbon to the centre, through a four-membered ring. No other mechanism was searched, and one may be faster.", "search": "It's the lowest found in 24 tries with the learned potential OrbMol-v2, refined in PBE0-D3(BJ). It was followed downhill to both sides in PBE0-D3(BJ) too.", "check_against_measurements": "This reaction counts as unchecked, as the check had too few cases like it. A check on 9 measured activation energies (of β-hydride elimination from alkyls of B, Al and Ga, and of the decay of SiH4, Si2H6 and GeH4) missed its marks, as only 5 gave a saddle in PBE0. With ωB97M-V added for such saddles, 9 of the same cases give one, and ωB97M-V is off by a mean of 10 kJ/mol (6.3%), and most on Si2H6, whose saddle lies under its products. Its changes between like molecules are 83% off, and too few are clear for a verdict.", "from_the_separate_reactants_to_the_saddle_without_tunnelling": {"enthalpy_at_298_K_kJ_per_mol": {"ωB97M-V": 179.3, "PBE0-D3(BJ)": 175.6, "r²SCAN-D4": 163.0, "ωB97M(2)": 181.5, "CCSD(T)": 175.9}, "agreement": "The 5 values agree on its sign. They span 19 kJ/mol, or 10% of ωB97M-V's.", "its_parts_kJ_per_mol": {"ωB97M-V electronic energy": 194.9, "spin–orbit shift": 0.0, "PBE0-D3(BJ) zero-point energy": -13.0, "heating to 298 K": -2.6}, "PBE0-D3(BJ)_entropy_at_298_K_J_per_mol_K": -13, "ωB97M-V_Gibbs_energy_at_1_bar_kJ_per_mol": {"298 K": 183, "500 K": 185, "700 K": 186}, "D3(BJ)_dispersion's_part_of_PBE0's_value_kJ_per_mol": -1.6}, "saddle_in_PBE0-D3(BJ)": {"imaginary_wavenumber_cm⁻¹": 637, "breaking": [{"bond": "C–H", "length_Å": 1.659, "order": 0.43}, {"bond": "Zn–N", "length_Å": 2.041, "order": 0.16}], "forming": [{"bond": "Zn–H", "length_Å": 1.655, "order": 0.19}], "moving_hydrogen's_intrinsic_charge_e": -0.36, "centre's_intrinsic_charge_e": 1.44, "atoms_Å": "Zn 0.000 0.000 0.000; C -1.858 -1.116 0.046; N -1.993 0.142 -0.417; H -2.327 -1.457 0.970; H -0.356 -1.481 0.648; H -1.739 -1.901 -0.696; H -2.394 0.745 0.295; C 1.256 2.511 -0.656; N 1.380 1.125 -0.264; H 2.073 2.811 -1.324; H 1.248 3.215 0.188; H 0.327 2.662 -1.209; H 2.251 0.929 0.200"}}, "rates": {"method": "Transition-state theory for this one path, with no tunnelling or recrossing. It's capped where the step or its reverse would outrun the collisions of hard spheres 5 Å across. It's the forward rate alone, in the high-pressure limit, so a small molecule at a reactor's pressure can be far slower, and a surface far faster. The rates aren't checked against measurements, and an error of 10 kJ/mol changes one 8-fold at 300 °C. The methods share their entropies, whose error can be tenfold too, and isn't in the spread.", "200 °C": {"log10_of_the_rate_per_s": {"ωB97M-V": -7.4, "PBE0-D3(BJ)": -7.0, "r²SCAN-D4": -5.6, "ωB97M(2)": -7.6, "CCSD(T)": -7.0}, "spread_across_methods_in_powers_of_ten": 2.1, "in_ωB97M-V": {"set_by": "the saddle", "ΔH_kJ_per_mol": 179, "log10_of_the_prefactor_of_exp(−ΔH/RT)_per_s": 12.4}}, "300 °C": {"log10_of_the_rate_per_s": {"ωB97M-V": -3.8, "PBE0-D3(BJ)": -3.4, "r²SCAN-D4": -2.3, "ωB97M(2)": -4.0, "CCSD(T)": -3.5}, "spread_across_methods_in_powers_of_ten": 1.7, "in_ωB97M-V": {"set_by": "the saddle", "ΔH_kJ_per_mol": 178, "log10_of_the_prefactor_of_exp(−ΔH/RT)_per_s": 12.5}}, "400 °C": {"log10_of_the_rate_per_s": {"ωB97M-V": -1.2, "PBE0-D3(BJ)": -1.0, "r²SCAN-D4": 0.0, "ωB97M(2)": -1.4, "CCSD(T)": -1.0}, "spread_across_methods_in_powers_of_ten": 1.4, "in_ωB97M-V": {"set_by": "the saddle", "ΔH_kJ_per_mol": 178, "log10_of_the_prefactor_of_exp(−ΔH/RT)_per_s": 12.6}}}, "species": [{"species": "Zn(NHMe)2", "name": "bis(methylamido)zinc", "formula": "C2H8N2Zn", "spin": "singlet", "starts_relaxed": {"by the learned potential": 32, "by DFT, until clearly higher": 1}, "in_PBE0-D3(BJ)": {"bonds_to_the_centre": [{"ligand": "NHMe", "count": 2, "distances_Å": {"Zn–N": 1.788}, "bond_order": 0.56, "relaxed_force_constant_N_per_m": 320, "ligand's_intrinsic_charge_e": -0.67}], "angles_degrees": {"N–Zn–N": [176]}, "centre's_charge_e": {"intrinsic": 1.34, "Bader": 1.06}, "dipole_moment_D": 0.67, "highest_filled_level_eV": -6.06, "orbital_gap_eV": 5.59, "zero_point_energy_kJ_per_mol": 280.6, "entropy_at_298_K_J_per_mol_K": 377, "strongest_harmonic_infrared_bands_[cm⁻¹,km/mol]": [[382, 106], [693, 64], [1147, 201], [2983, 261], [3028, 97]], "atoms_Å": "Zn 0.000 0.000 0.000; C -1.640 -2.368 -0.275; N -1.515 -0.949 -0.029; H -1.725 -2.969 0.641; H -0.767 -2.739 -0.816; H -2.513 -2.596 -0.898; H -2.333 -0.564 0.414; C 1.931 1.854 -1.098; N 1.536 0.912 -0.074; H 2.992 1.750 -1.356; H 1.761 2.904 -0.822; H 1.369 1.675 -2.017; H 2.081 1.010 0.766"}}, {"species": "ZnH(NHMe)", "name": "hydrido(methylamido)zinc", "formula": "CH5NZn", "spin": "singlet", "starts_relaxed": {"by the learned potential": 24, "by DFT, until clearly higher": 3}, "in_PBE0-D3(BJ)": {"bonds_to_the_centre": [{"ligand": "H", "count": 1, "distances_Å": {"Zn–H": 1.502}, "bond_order": 0.64, "relaxed_force_constant_N_per_m": 239, "ligand's_intrinsic_charge_e": -0.47}, {"ligand": "NHMe", "count": 1, "distances_Å": {"Zn–N": 1.797}, "bond_order": 0.47, "relaxed_force_constant_N_per_m": 359, "ligand's_intrinsic_charge_e": -0.71}], "angles_degrees": {"H–Zn–N": [180]}, "centre's_charge_e": {"intrinsic": 1.18, "Bader": 0.88}, "dipole_moment_D": 0.54, "highest_filled_level_eV": -6.08, "orbital_gap_eV": 5.62, "zero_point_energy_kJ_per_mol": 156.6, "entropy_at_298_K_J_per_mol_K": 302, "strongest_harmonic_infrared_bands_[cm⁻¹,km/mol]": [[335, 94], [505, 65], [1146, 96], [2022, 105], [2987, 122]], "atoms_Å": "Zn 0.000 0.000 0.000; H -0.997 -0.607 0.946; C 0.923 1.474 -2.342; N 1.190 0.727 -1.134; H 1.343 0.997 -3.236; H 1.313 2.499 -2.302; H -0.154 1.557 -2.510; H 2.176 0.636 -0.952"}}, {"species": "HN=CH2", "name": "methanimine", "formula": "CH3N", "smiles": "C=N", "spin": "singlet"}], "run_times": ["search over shapes, conformers and spins, with the learned potential OrbMol-v2, 3 runs (5 to 13 atoms): 16 to 78 s each on 4 vCPUs (AMD EPYC, Intel Xeon).", "PBE0-D3(BJ) relaxations and vibrations, in the DFT code, 3 runs (5 to 13 atoms): 31 to 176 s each on 4 vCPUs (AMD EPYC).", "single points in four functionals, with PBE0's charges and bond orders, in the DFT code, 4 runs (5 to 13 atoms): 21 to 129 s each on 4 vCPUs (AMD EPYC).", "CCSD(T) in a triple-zeta basis, and MP2 in a quadruple-zeta one, in the DFT code, 2 runs (13 atoms): 86 to 106 s each on 16 vCPUs (AMD EPYC).", "CCSD(T) in a triple-zeta basis, and MP2 in a quadruple-zeta one, in the DFT code (8 atoms): 27 s on 8 vCPUs (AMD EPYC).", "CCSD(T) in a triple-zeta basis, and MP2 in a quadruple-zeta one, in the DFT code (5 atoms): 10 s on 4 vCPUs (AMD EPYC).", "search for the saddle point, with the learned potential OrbMol-v2 (13 atoms): 168 s on 4 vCPUs (Intel Xeon).", "PBE0-D3(BJ) saddle search and vibrations, in the DFT code (13 atoms): 496 s on 4 vCPUs (AMD EPYC)."]}